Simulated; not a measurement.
{"formula": "CaBi4O9", "space_group": "P2/c", "property": "barrier to an ion's migration", "of": {"ion": "Ca", "charge": 2, "mechanism": "interstitial", "path": "the easiest"}, "method": {"name": "a search for hops in the learned potential PET-MAD, which gave no path to be calculated in r²SCAN", "program": "UPET 0.3.1 and ASE 3.30", "known_error": "For insulators' own interstitials we have compared only four barriers with measurements, and plain r²SCAN was 0.2 to 0.4 eV too low for F in three fluorites, and 0.06 for Ag in AgBr."}, "notes": ["Within one search, any second potential only recalculates the energies, with no atom moved, and its figures aren't given here.", "The values leave out spin–orbit coupling.", "The remaining notes are on the crystal's structure and ground state.", "The gap in r²SCAN is typically 20 to 30% too narrow, by our tests."], "values": {"barrier_eV": null}, "structure": {"cell": {"a": 8.248, "b": 5.712, "c": 11.406, "beta": 129.98}, "sites": [["Ca", "2e", 0, 0.2399, 0.25], ["Bi", "4g", 0.202, 0.2992, 0.0497], ["Bi", "4g", 0.3882, 0.2491, 0.8541], ["O", "2f", 0.5, 0.4274, 0.25], ["O", "4g", 0.1062, 0.4219, 0.6372], ["O", "4g", 0.1792, 0.0747, 0.1744], ["O", "4g", 0.2694, 0.047, 0.9523], ["O", "4g", 0.2896, 0.4846, 0.4449]], "relaxed_in": "r²SCAN", "starting_structure": "a calculated one from the Materials Project"}, "ground_state": {"method": "r²SCAN", "program": "dft", "energy_above_hull_meV_per_atom": 26, "magnetic_order": "none"}, "notes_on_the_results": {"notes": ["No barrier is given, since in the learned potential PET-MAD the atoms round the interstitial rearrange too far for it to be followed from site to site, which can be a sign that the crystal itself is unstable. That rests on structures that the potential relaxed and DFT didn't."]}, "run_times": {"this_property": ["The learned potential PET-MAD, relaxations and nudged elastic bands for an interstitial's hops, unfinished (57 atoms): 4.7 h on 16 vCPUs (AMD EPYC)."]}}